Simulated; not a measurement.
{"formula": "SrRhO3", "space_group": "I4/mcm", "property": "optical response and colour of a metal", "method": {"name": "r²SCAN", "program": "dft", "known_error": "In our tests on 21 metals, its reflectance near 633 nm missed the measured one by 4 percentage points in the median, but by 19 to 28 in copper, TiN and AuAl₂, and in an earlier test by 38 in VN."}, "notes": ["The spectrum is that of independent particles, without local fields or spin–orbit coupling. The free electrons' damping isn't calculated, but taken as 0.1 eV. The transitions between bands are smeared by 0.1 eV, and their lifetimes, which would smooth peaks and dips, are left out.", "A reflectance is a flat surface's at normal incidence, and the colour is that of its mirror reflection in daylight. They and ε are means over polarisations. The film is free-standing and has that mean ε, and the sunlight is AM1.5G. The sphere is far smaller than the wavelength, and a value for a range is a mean over photon energy.", "These are the figures of the magnetic order that is given, and can change much with that order. The plasma energy and colour can be far off if the moments are false.", "The lowest plasmon is taken as the first energy at which ε₁ rises through zero with an ε₂ under 2, or under 5 if that zero is sharp.", "The remaining notes are on the crystal's structure and ground state.", "Without a U, r²SCAN can turn an insulating oxide or halide with moments into a metal.", "r²SCAN can give a metal moments that are too large, or that the real one lacks, and can choose the wrong order."], "caution": "The crystal's structure or ground state is in some doubt; see the notes after the results.", "structure": {"cell": {"a": 5.528, "c": 7.928}, "sites": [["Sr", "4b", 0, 0.5, 0.25], ["Rh", "4c", 0, 0, 0], ["O", "4a", 0, 0, 0.25], ["O", "8h", 0.1938, 0.6938, 0]], "relaxed_in": "r²SCAN", "starting_structure": "a calculated one from the Materials Project"}, "values": {"unscreened_plasma_energy_of_free_electrons_eV": 2.16, "least_unscreened_plasma_energy_over_polarisations_eV": 1.82, "polarisation_of_plasmon_and_onset": "along c", "lowest_plasmon_eV": null, "interband_onset_eV": null, "reflectance_percent": {"450 nm": 32, "550 nm": 43, "633 nm": 44, "650 nm": 44}, "permittivity_at_633_nm": {"ε1": 1.1, "ε2": 12}, "interband_ε2": {"0.5 eV": 22, "0.75 eV": 9.8, "1 eV": 10, "1.25 eV": 8.4, "1.5 eV": 14, "2 eV": 12, "3 eV": 3.8, "5 eV": 6.3}, "colour_CIELAB": {"L*": 71, "a*": -3, "b*": 14, "C*": 14}, "sunlight_absorbed_by_an_opaque_piece_percent": 60, "daylight_through_a_10_nm_film_percent": 43, "width_of_hyperbolic_range_eV": 0.0, "absorption_of_a_small_sphere_in_water_um2_per_um3": {"400 to 700 nm": 28, "700 to 1350 nm": 7.9}, "mean_interband_ε2_from_800_to_2500_nm": 11}, "ground_state": {"method": "r²SCAN", "program": "dft", "energy_above_hull_meV_per_atom": 33, "magnetic_order": "ferromagnetic"}, "notes_on_the_results": {"notes": ["The free electrons' plasma energy is 2.16 eV (1.8 across c and 2.7 along c). The plasmon is given for light polarised along c, where the crystal conducts best. That polarisation's ε₁ first rises through zero at 1.12 eV, but with an ε₂ of 9.6 that is too damped to count as a plasmon. That polarisation has no plasmon up to 24 eV.", "Up to 8 eV, the mean ε₂ of the transitions between bands has local peaks of 15 at 1.6 eV and 6.3 at 5.0 eV. For light polarised along c, the ε₂ of the transitions between bands is already over 1 at 0.3 eV, the lowest energy that is looked at, so no onset is given.", "At 633 nm, depending on the polarisation, it reflects 45% across c and 41% along c, a contrast of 4 points.", "Between 0.5 and 5 eV, a small sphere of it in water absorbs with its most prominent peak at 2.77 eV, where its cross-section for each volume is 40 μm² per μm³ and ε is −0.47 + 3.1i for the polarisation that absorbs most. By 5 eV that cross-section has risen further, to 50. The sphere's plasmon needs ε₁ near −3.5 and a small ε₂.", "From 5.08 eV to 5.94 eV, ε₁ is negative for one polarisation and positive for another, and that is the widest of several such stretches. But to count as hyperbolic it has to be larger in size than ε₂ in both, and no such range is 0.05 eV wide. Within that stretch it comes nearest at 5.47 eV, where ε is 0.65 + 4.3i across c and −0.64 + 4.3i along c.", "The remaining notes are on the crystal's structure and ground state.", "The crystal lies 33 meV per atom above another structure of this formula, one built by analogy with a form of CaRhO₃, in space group Cmcm.", "The Rh ions lie on a symmetry axis and, by a rough count from the net moment, may have their d level partly filled, and no run started from a Jahn–Teller distortion that alternates from ion to ion. So r²SCAN could have missed a gap that needs such a distortion, or an order of the orbitals or charges.", "The ground state leaves out spin–orbit coupling, which is strong on Rh, and can change or remove the moments, and with them the order and any gap."]}, "run_times": {"this_property": ["r²SCAN single point with independent-particle optics (10 atoms, 1,024 k-points, 107 bands, k·p interpolation between the k-points, spin-polarised): 68 s on 16 vCPUs (Intel Xeon)."]}}